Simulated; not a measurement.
{"formula": "Sc3GaO6", "space_group": "R-3", "property": "quasiparticle band gap", "method": {"name": "G₀W₀ from r²SCAN, without phonons or spin–orbit coupling, but for the values that name the coupling", "program": "dft", "known_error": "In our tests on 11 crystals to which it gave over 7 eV, G₀W₀ from r²SCAN missed the measured band gap by 0.45 eV on average and by up to 0.9, and was too wide in all five oxides and too narrow in three of four fluorides."}, "notes": ["For the gap with spin–orbit coupling, each band edge is moved as the coupling moves it in r²SCAN.", "Excitons absorb light below this gap: by some tens of meV in a covalent semiconductor, by up to several tenths of an eV in an oxide, and by 1 to 4 eV where molecular ions or separate groups, such as NO₂⁻ or VO₄³⁻, hold them.", "The DFT code gives the quasiparticle levels, and our own scripts extrapolate them in plane waves and k-points and interpolate them onto a denser mesh of k-points.", "Coordinates of k are in the reciprocal axes of the conventional cell."], "caution": "The crystal's structure or ground state is in some doubt; see the notes after the results.", "values": {"band_gap_eV": 7.1, "gap_type": "indirect, but nearly direct", "valence_top_at": "zone-boundary point k = (0.5, 0.5, 0)", "conduction_bottom_at": "near k = (0, 0, 0.51)", "least_direct_gap_eV": 7.18, "least_direct_gap_at": "near k = (0, 0, 0.6)", "numerical_error_eV": 0.09, "quasiparticle_weight_at_valence_top": 0.77, "quasiparticle_weight_at_conduction_bottom": 0.8, "gap_between_the_same_states_in_r²SCAN_eV": 4.97, "gap_between_the_same_states_with_bare_exchange_eV": 16.6, "band_gap_with_spin_orbit_eV": 7.1, "least_direct_gap_with_spin_orbit_eV": 7.18}, "structure": {"cell": {"a": 8.773, "c": 10.228}, "sites": [["Sc", "18f", 0.0421, 0.2673, 0.2057], ["Ga", "3a", 0, 0, 0], ["Ga", "3b", 0, 0, 0.5], ["O", "18f", 0.0253, 0.2077, 0.4006], ["O", "18f", 0.0272, 0.1867, 0.8791]], "relaxed_in": "r²SCAN", "starting_structure": "a calculated one from the Alexandria database"}, "ground_state": {"method": "r²SCAN", "program": "dft", "energy_above_hull_meV_per_atom": 11, "band_gap_eV": 4.96, "magnetic_order": "none"}, "notes_on_the_results": {"notes": ["On 32 k-points, with the screening and the empty bands cut off at 100 eV, G₀W₀'s gap is an unconverged 6.78 eV. Extrapolating the mesh, from 16 and 32 points, changes that by 0.00 eV. Extrapolating the basis, by runs with harder PAW files and cutoffs of up to 260 eV on a coarser mesh, and by a remainder that is fitted to higher cutoffs in small cells, changes it by +0.32 eV. An edge lies between the mesh's points, where the correction is interpolated. The numerical error is about ±0.09 eV, mostly from the basis.", "Spin–orbit coupling changes r²SCAN's gap by under 0.02 eV.", "The remaining notes are on the crystal's structure and ground state.", "Learned potentials relaxed some other structures of this formula and put them higher, and DFT didn't calculate them, so one may still be lower."]}, "run_times": {"this_property": ["G₀W₀@r²SCAN quasiparticle energies with their ground state, 4 runs (20 atoms): from 11 s (4 k-points, 598 bands, 100 eV screening cutoff) to 40 s (4 k-points, 1,184 bands, 165 eV screening cutoff) on 4 vCPUs, summing to 1.7 min.", "G₀W₀@r²SCAN quasiparticle energies with their ground state, 2 runs (20 atoms): 30 s (32 k-points, 598 bands, 100 eV screening cutoff) and 50 s (4 k-points, 2,253 bands, 260 eV screening cutoff) on 16 vCPUs.", "r²SCAN single point with band energies, 2 runs (20 atoms, 54 k-points): 10 s (bands at 6 k-points) and 12 s (bands at 2 k-points) on 4 vCPUs (Intel Xeon).", "r²SCAN+SOC single point with band energies (20 atoms, 54 k-points, with a search for the band edges over many further k-points): 29 s on 16 vCPUs (Intel Xeon).", "Together these used 37 vCPU-minutes."]}}